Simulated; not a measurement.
{"formula": "Y4NiGe8", "space_group": "Pmm2", "property": "electric field gradients and quadrupole couplings", "method": {"name": "r²SCAN", "program": "our DFT code", "known_error": "In our tests on 74 crystals, 83 quadrupole couplings of various elements lay typically 10% from the measured ones, and within 25% four times in five, though small ones can be far off."}, "notes": ["The gradients are for atoms at rest. Vzz is the tensor's principal value of largest size. A coupling is the size of eQVzz/h, for the isotope's tabulated quadrupole moment Q (Stone, IAEA, INDC(NDS)-0833, 2021). A site's number counts its element's sites in the structure's order.", "The gradient at Ni is less sure than the known error says. In our repeats of gradients over 0.3 × 10²¹ V/m² that passed our other checks, our DFT code's and VASP's sizes differed by over a quarter at 17 of 48 sites of Ni and 12 of 44 of Ir, against 4% of all others."], "caution": "Some of these results are doubtful; see the notes after them.", "values": {"sites": {"Y1": {"Vzz_1e21_V_per_m2": -2.71, "asymmetry": 0.55}, "Y2": {"Vzz_1e21_V_per_m2": -1.37, "asymmetry": 0.16}, "Y3": {"Vzz_1e21_V_per_m2": -1.57, "asymmetry": 0.05}, "Y4": {"Vzz_1e21_V_per_m2": -2.01, "asymmetry": 0.99}, "Ni": {"Vzz_1e21_V_per_m2": 1.48, "asymmetry": 0.2, "isotope": "61Ni", "quadrupole_coupling_size_MHz": 5.78, "highest_NQR_line_MHz": 2.91}, "Ge1": {"Vzz_1e21_V_per_m2": -15.6, "asymmetry": 0.05, "Vzz_axis": "along c", "isotope": "73Ge", "quadrupole_coupling_size_MHz": 74.0, "highest_NQR_line_MHz": 12.3}, "Ge2": {"Vzz_1e21_V_per_m2": -4.61, "asymmetry": 0.67, "Vzz_axis": "along b", "isotope": "73Ge", "quadrupole_coupling_size_MHz": 21.9, "highest_NQR_line_MHz": 3.51}, "Ge3": {"Vzz_1e21_V_per_m2": -10.0, "asymmetry": 0.77, "Vzz_axis": "along b", "isotope": "73Ge", "quadrupole_coupling_size_MHz": 47.4, "highest_NQR_line_MHz": 7.51}, "Ge4": {"Vzz_1e21_V_per_m2": 14.7, "asymmetry": 0.96, "Vzz_axis": "along a", "isotope": "73Ge", "quadrupole_coupling_size_MHz": 69.8, "highest_NQR_line_MHz": 10.7}, "Ge5": {"Vzz_1e21_V_per_m2": -10.6, "asymmetry": 0.25, "Vzz_axis": "along b", "isotope": "73Ge", "quadrupole_coupling_size_MHz": 50.4, "highest_NQR_line_MHz": 8.35}, "Ge6": {"Vzz_1e21_V_per_m2": 17.4, "asymmetry": 0.6, "Vzz_axis": "along b", "isotope": "73Ge", "quadrupole_coupling_size_MHz": 82.3, "highest_NQR_line_MHz": 13.3}, "Ge7": {"Vzz_1e21_V_per_m2": -8.93, "asymmetry": 0.72, "Vzz_axis": "along b", "isotope": "73Ge", "quadrupole_coupling_size_MHz": 42.3, "highest_NQR_line_MHz": 6.75}, "Ge8": {"Vzz_1e21_V_per_m2": -17.0, "asymmetry": 0.05, "Vzz_axis": "along c", "isotope": "73Ge", "quadrupole_coupling_size_MHz": 80.6, "highest_NQR_line_MHz": 13.4}}}, "structure": {"cell": {"a": 3.96, "b": 4.056, "c": 16.387}, "sites": [["Y", "1a", 0, 0, 0], ["Y", "1b", 0, 0.5, 0.4991], ["Y", "1c", 0.5, 0, 0.2126], ["Y", "1d", 0.5, 0.5, 0.7112], ["Ni", "1a", 0, 0, 0.791], ["Ge", "1a", 0, 0, 0.3596], ["Ge", "1a", 0, 0, 0.6497], ["Ge", "1b", 0, 0.5, 0.1579], ["Ge", "1b", 0, 0.5, 0.8651], ["Ge", "1c", 0.5, 0, 0.554], ["Ge", "1c", 0.5, 0, 0.8646], ["Ge", "1d", 0.5, 0.5, 0.0609], ["Ge", "1d", 0.5, 0.5, 0.3524]], "relaxed_in": "r²SCAN", "starting_structure": "a calculated one from the Alexandria database"}, "ground_state": {"method": "r²SCAN", "program": "our DFT code", "energy_above_hull_meV_per_atom": 16, "magnetic_order": "none"}, "notes_on_the_results": {"notes": ["By Löwdin's projections, Ge1's p orbital along the axis of Vzz holds 1.12 electrons, and the two across it 0.79 each on average; Ge6's p orbital along the axis of Vzz holds 0.78 electrons, and the two across it 1.06 each on average; Ge8's p orbital along the axis of Vzz holds 1.14 electrons, and the two across it 0.79 each on average. These counts move charge from anions to cations, so they compare only between sites with like neighbours, and to about 0.03 electron. In our tests such counts followed large changes of a gradient, but not always those of about 10%.", "At Y1, Y2, Y3, Y4 and Ni, a coarser mesh of k-points may change the gradient by up to a quarter, or by 0.04 × 10²¹ V/m² where it is small.", "Where the asymmetry is near 1, Vzz's sign and axis say little."]}, "run_times": {"this_property": ["Our DFT code, r²SCAN single point with electric field gradients, 2 runs (13 atoms): 19 s (324 k-points) and 49 s (720 k-points) on 16 vCPUs (AMD EPYC).", "Our DFT code, r²SCAN single point (13 atoms, 324 k-points): 46 s on 16 vCPUs (Intel Xeon).", "Together these used 30 vCPU-minutes."]}}